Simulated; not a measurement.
{"formula": "CuAu3Ga2", "space_group": "Pmmn", "property": "plasma frequency and Fermi velocity", "method": {"name": "r²SCAN", "program": "The DFT code and BoltzTraP2 26.3.1", "known_error": "In our tests on 28 metals, its plasma frequencies missed the measured ones by 13% in the median and were mostly too high, most of all in the magnets Fe and FeSn, at 1.7 and 2.6 times the measured."}, "notes": ["BoltzTraP2 interpolated the bands from 3302 irreducible k-points. The sums over the Fermi surface are at 300 K, without spin–orbit coupling. The plasma frequency is Drude's, unscreened. All electrons are taken to have one mean free path λ, which isn't calculated. Correlations that make electrons heavier are left out."], "structure": {"origin_choice": 2, "cell": {"a": 3.466, "b": 10.638, "c": 5.321}, "sites": [["Cu", "2a", 0.25, 0.25, 0.1321], ["Au", "2a", 0.25, 0.25, 0.6341], ["Au", "4e", 0.25, 0.5807, 0.6677], ["Ga", "4e", 0.25, 0.5955, 0.1475]], "relaxed_in": "r²SCAN", "starting_structure": "a calculated one from the Alexandria database"}, "values": {"plasma_frequency_eV": 6.27, "rms_fermi_velocity_1e5_m_per_s": 8.91, "resistivity_times_mean_free_path_1e-16_ohm_m2": 11.7, "lowest_plasma_frequency_eV": 6.04, "highest_plasma_frequency_eV": 6.62, "resistivity_times_mean_free_path_along_best_axis_1e-16_ohm_m2": 11.3, "resistivity_times_mean_free_path_along_worst_axis_1e-16_ohm_m2": 12.6}, "ground_state": {"method": "r²SCAN", "program": "dft", "energy_above_hull_meV_per_atom": 48, "magnetic_order": "none"}, "notes_on_the_results": {"notes": ["The plasma frequency is 6.62 eV along b, 6.13 along a and 6.04 along c, with a root mean square of 6.27. On their own k-mesh, these sums have 0.31 states per eV and atom at the Fermi level.", "The resistivity times λ is 11.3 × 10⁻¹⁶ Ω m² along b, 11.4 along a and 12.6 along c, with a harmonic mean of 11.7."]}, "run_times": {"this_property": ["r²SCAN single point with band energies, 13 runs (12 atoms, 216 k-points): from 11 s (bands at 78 k-points) to 49 s (bands at 460 k-points) on 16 vCPUs, summing to 6.7 min.", "BoltzTraP2, band interpolation and Boltzmann transport, 4 runs (12 atoms): from 10 s (4 bands, 78 irreducible k-points) to 17 s (5 bands, 1,235 irreducible k-points) on 4 vCPUs (Intel Xeon), summing to 55 s.", "BoltzTraP2, band interpolation and Boltzmann transport (12 atoms, 5 bands, 3,302 irreducible k-points): 87 s on 32 vCPUs (AMD EPYC).", "Together these used 2.6 vCPU-hours."]}}